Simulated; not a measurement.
{"material": "Im-3m Mo(110) on Fm-3m LuS(100)", "family": "joints between two conductors", "design": {"substrate": "LuS", "film": "Mo", "fit": 1}, "method": "One abrupt interface between two stoichiometric slabs in vacuum, at 0 K, with the film strained to the substrate. Indices are on the axes of each space group's standard setting. Each crystal was relaxed beforehand in r²SCAN+rVV10 in VASP. The learned potential PET-MAD ranked its faces and endings, and with D3 chose the arrangement, and but for magnetic metals and some other magnets set the film's thinning and inner displacements and each slab's far face, which DFT holds as they are. r²SCAN+rVV10 in our DFT code (PAW, 480 eV, dipole correction) relaxed up to 6 Å on each side of the interface, and the same atoms of each slab alone, for up to three pairs of endings. The values are those of the pair with the highest work of separation less the cost of its two cuts, which is the potential's less what the bare slabs gain in DFT.", "check_against_measurements": {"summary": "The works were compared with published values for 30 pairs. The 6 pairs of solid elements, whose values rest on estimated surface energies, were 0.27 J/m² off (root mean square), but the 24 of a metal on a carbide, nitride or boride, mostly measured as liquid drops and then raised by 28% (the median by which the solid metals' calculated surface energies exceed their liquids' measured surface tensions), were 1.3 J/m² too high on average, and their differences hardly beat predicting none (1.15 against 1.26 J/m²). The work functions of 41 faces, nearly all of elements, were 0.31 eV off, and 0.11 eV too low on average. Works between other compounds, and the distance, are unchecked. About a fifth of the library was added after this comparison: most of its magnets, ordered alloys and semimetals, every crystal of over 24 atoms, and those with Pr, Nd or a noble gas.", "properties": {"work of separation": {"bar": "missed, with an error in a change of 1.18 J/m², against a bar of 0.45 and 1.44 for predicting no change", "least_change_taken_as_resolved": "1.45 J/m²"}, "contact potential": {"bar": "missed, with an error in a change of 0.41 eV, against a bar of 0.30 and 0.82 for predicting no change", "least_change_taken_as_resolved": "0.45 eV"}}}, "warnings": ["The 4f electrons of Lu are held in the core, as for a trivalent atom, by pslibrary's PAW files with an added f projector that was set by agreement with VASP.", "Nothing tests how far the two crystals would react in time, or whether this interface could be grown. Other faces, endings or oxygen contents can give very different values."], "caution": "Some of these results are doubtful; see the notes after them.", "substrate": {"formula": "LuS", "space_group": "Fm-3m", "lattice_lengths_A": [5.339, 5.339, 5.339], "face": "(100)", "cells_in_the_ending": 1, "outer_planes_before_relaxing": "LuS, LuS at 2.7 Å", "on_the_relaxed_bare_face": "each element's outermost atom lies at a depth of 0.0 Å for S and 0.4 Å for Lu", "bare_work_function_eV": 2.45}, "film": {"formula": "Mo", "space_group": "Im-3m", "lattice_lengths_A": [3.149, 3.149, 3.149], "face": "(110)", "cells_in_the_ending": 1, "outer_planes_before_relaxing": "Mo, Mo at 2.2 Å", "note": "The lattice lengths are the unstrained crystal's, and the bare levels the strained film's.", "bare_work_function_eV": 4.67}, "fit": "6 cells of Mo(110) on 3 of LuS(100), with [1-1-1] along [001], in 42.8 Å² and 66 atoms; the film is strained by +3.8% and −2.1% in the plane and −0.7% along its normal", "values": {"work_of_separation_J_per_m2": 2.39, "shortest_distance_across_A": 2.62, "contact_potential_eV": 2.23}, "standard_errors": {}, "definitions": {"work_of_separation_J_per_m2": "The energy to part the interface into two relaxed slabs, with the film still strained.", "shortest_distance_across_A": "The shortest distance between an atom of the substrate and one of the film.", "contact_potential_eV": "The film's work function less the substrate's, on the bare faces that join."}, "search": ["the learned potential PET-MAD, with D3's dispersion, relaxed 32 placings, and has a work of separation of 2.56 J/m² for this one", "LuS ends, before relaxing and in one cell of its face, in LuS, LuS at 2.7 Å"], "other_endings": [], "bonding": "shortest distance across 2.62 Å (Mo–S, the film's atom first); contacts within 1.17 times their covalent radii and 0.7 Å of both atoms' shortest: Mo–S 9.4 per nm² at 2.62–2.83 Å, Mo–Lu 9.4 per nm² at 2.78–2.97 Å", "structure": {"cell_A": [[3.776, 3.776, 0.0], [-7.551, 3.776, 0.0], [0.0, 0.0, 38.4]], "symbols": "Lu S Lu S Lu S Lu S Lu S Lu S Lu S Lu S Lu S Lu S Lu S Lu S Lu S Lu S Lu S Mo Mo Mo Mo Mo Mo Mo Mo Mo Mo Mo Mo Mo Mo Mo Mo Mo Mo Mo Mo Mo Mo Mo Mo Mo Mo Mo Mo Mo Mo Mo Mo Mo Mo Mo Mo", "substrate_atoms": 30, "positions_from_the_learned_potential_A": [[-3.77, 3.77, 7.31], [-1.89, 5.66, 6.99], [-1.89, 5.66, 9.81], [-3.78, 3.78, 9.87], [-3.78, 3.78, 12.51], [-1.89, 5.66, 12.51], [-1.88, 5.67, 15.16], [-3.78, 3.79, 15.21], [-3.78, 3.79, 18.0], [-1.87, 5.67, 17.79], [-3.77, 7.55, 7.31], [-5.66, 5.66, 6.99], [-5.66, 5.66, 9.81], [-0.0, 0.0, 9.87], [0.0, 0.0, 12.51], [-5.66, 5.66, 12.51], [1.89, 1.89, 15.23], [3.77, 3.78, 15.17], [3.77, 3.77, 17.87], [1.88, 1.89, 18.05], [0.0, 3.77, 7.31], [-1.89, 1.89, 6.99], [-1.89, 1.89, 9.81], [-0.0, 3.78, 9.87], [0.0, 3.78, 12.51], [-1.89, 1.89, 12.51], [-1.9, 1.89, 15.16], [-0.0, 3.77, 15.21], [0.0, 3.76, 18.0], [-1.92, 1.89, 17.79], [-3.17, 6.29, 31.41], [2.81, 2.83, 29.31], [-3.17, 6.29, 27.1], [2.82, 2.83, 24.9], [-3.16, 6.32, 22.66], [2.78, 2.85, 20.48], [-5.05, 4.4, 31.41], [0.92, 0.95, 29.31], [-5.06, 4.41, 27.1], [0.92, 0.95, 24.9], [-5.09, 4.39, 22.68], [-6.58, 4.71, 20.48], [-0.02, 5.66, 31.41], [-1.59, 5.98, 29.31], [-0.02, 5.66, 27.1], [-1.6, 5.98, 24.91], [-0.02, 5.66, 22.73], [-1.62, 5.98, 20.37], [1.24, 3.14, 31.41], [-0.33, 3.46, 29.31], [1.24, 3.15, 27.1], [-0.33, 3.46, 24.91], [1.27, 3.16, 22.68], [-0.31, 3.52, 20.76], [-1.91, 3.77, 31.41], [-3.48, 4.09, 29.31], [-1.91, 3.78, 27.1], [-3.49, 4.1, 24.91], [-1.91, 3.78, 22.73], [-3.49, 4.03, 20.76], [-0.65, 1.26, 31.41], [-2.22, 1.57, 29.31], [-0.65, 1.26, 27.1], [-2.22, 1.57, 24.91], [-0.66, 1.23, 22.66], [-2.19, 1.57, 20.37]], "relaxed_positions_A": [[-3.77, 3.77, 7.31], [-1.89, 5.66, 6.99], [-1.89, 5.66, 9.81], [-3.78, 3.78, 9.87], [-3.78, 3.78, 12.51], [-1.89, 5.66, 12.51], [-1.88, 5.68, 15.18], [-3.77, 3.79, 15.21], [-3.77, 3.82, 17.98], [-1.84, 5.68, 17.79], [-3.77, 7.55, 7.31], [-5.66, 5.66, 6.99], [-5.66, 5.66, 9.81], [-0.0, 0.0, 9.87], [0.0, 0.0, 12.51], [-5.66, 5.66, 12.51], [1.89, 1.89, 15.26], [3.77, 3.78, 15.18], [3.77, 3.77, 17.88], [1.88, 1.89, 17.98], [0.0, 3.77, 7.31], [-1.89, 1.89, 6.99], [-1.89, 1.89, 9.81], [-0.0, 3.78, 9.87], [0.0, 3.78, 12.51], [-1.89, 1.89, 12.51], [-1.9, 1.87, 15.18], [-0.01, 3.77, 15.21], [-0.01, 3.73, 17.98], [-1.94, 1.87, 17.79], [-3.16, 6.29, 31.45], [2.82, 2.83, 29.35], [-3.16, 6.29, 27.14], [2.82, 2.83, 24.91], [-3.15, 6.31, 22.69], [2.75, 2.84, 20.5], [-5.05, 4.4, 31.45], [0.93, 0.94, 29.35], [-5.05, 4.41, 27.14], [0.93, 0.95, 24.91], [-5.08, 4.39, 22.71], [-6.55, 4.72, 20.5], [-0.01, 5.66, 31.45], [-1.58, 5.98, 29.35], [-0.01, 5.66, 27.14], [-1.59, 5.98, 24.92], [-0.01, 5.66, 22.74], [-1.63, 5.94, 20.38], [1.25, 3.14, 31.45], [-0.33, 3.46, 29.35], [1.24, 3.15, 27.14], [-0.32, 3.46, 24.92], [1.28, 3.16, 22.71], [-0.35, 3.52, 20.73], [-1.9, 3.77, 31.45], [-3.47, 4.09, 29.35], [-1.9, 3.78, 27.14], [-3.48, 4.1, 24.92], [-1.9, 3.78, 22.74], [-3.45, 4.04, 20.73], [-0.64, 1.26, 31.45], [-2.21, 1.57, 29.35], [-0.64, 1.26, 27.14], [-2.22, 1.57, 24.92], [-0.66, 1.25, 22.69], [-2.17, 1.61, 20.38]], "largest_force_eV_per_A": 0.031}, "notes_on_the_results": {"known_limit": "Where our DFT code holds a lanthanide's 4f shell in the core, it uses pslibrary's PAW files with an added f projector. That projector was set by agreement with VASP, so a repeat in VASP isn't wholly independent. "}, "run_times": ["structure search with the learned potential PET-MAD and D3 (66 atoms): 109 s on 16 vCPUs (AMD EPYC).", "r²SCAN+rVV10 relaxation of a slab in our DFT code, 2 runs (30 to 66 atoms): 51 to 313 s each on 16 vCPUs (AMD EPYC).", "r²SCAN+rVV10 single point of a slab in our DFT code, 2 runs (30 to 66 atoms): 61 to 274 s each on 16 vCPUs (AMD EPYC, Intel Xeon).", "r²SCAN+rVV10 relaxation of a slab in our DFT code (36 atoms): 26 s on 16 vCPUs (AMD EPYC).", "r²SCAN+rVV10 single point of a slab in our DFT code (36 atoms): 18 s on 16 vCPUs (AMD EPYC)."]}